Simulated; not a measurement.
{"formula": "GdTi2O5", "space_group": "Pbam", "property": "refractive index and optical absorption", "method": {"name": "r²SCAN+U by independent particles, moved to HSE06's gap, without excitons, local fields, phonons or spin–orbit coupling", "program": "dft", "known_error": "We have no test on magnets, and in our tests on 54 other crystals with direct gaps over 1.2 eV, it missed the refractive index measured below the gap by 3% on average."}, "notes": ["In a magnet one shift for all transitions is crude, and those within an ion's own shell, which colour many such crystals, are missing. Its magnetic order, with its orbitals, has less symmetry than the given structure, and so adds to any difference between polarisations. Domains, or warmth, would average that part out. r²SCAN+U misplaces the f levels of Gd, so the transitions from or to them are unreliable.", "HSE06 can hold up moments and open a false gap in a compound that is really a metal, as many with one d electron or a mixed valence are.", "The onsets share the error of HSE06's gap. In our tests on 44 magnetic insulators of 3d metals, HSE06 missed the measured gap, mostly an edge of absorption, by 0.7 eV on average, and was usually too wide.", "Coordinates of k are in the reciprocal axes of the conventional cell.", "The remaining notes are on the crystal's structure and ground state.", "In our tests on oxides, the gap in r²SCAN with a U missed measured ones by 0.5 eV on average, and was about as often too wide as too narrow.", "r²SCAN+U can choose the wrong magnetic order, or give one to a crystal that really has none."], "caution": "Some of these results are doubtful; see the notes after them.", "structure": {"cell": {"a": 7.611, "b": 8.592, "c": 5.857}, "sites": [["Gd", "4g", 0.1439, 0.331, 0], ["Ti", "4e", 0, 0, 0.2474], ["Ti", "4h", 0.1161, 0.6456, 0.5], ["O", "4f", 0, 0.5, 0.2822], ["O", "4g", 0.1732, 0.0593, 0], ["O", "4h", 0.1633, 0.087, 0.5], ["O", "8i", 0.1088, 0.7905, 0.2501]], "relaxed_in": "r²SCAN+U (U = 1.4 eV on Ti)", "starting_structure": "a guess, made by putting other elements into another crystal's structure, and relaxing or resizing it with learned potentials"}, "values": {"refractive_index_at_long_wavelengths": 2.28, "electronic_permittivity": 5.2, "refractive_index_at_589_nm": 2.55, "refractive_index_at_589_nm_by_polarisation": {"along a": 2.71, "along b": 2.41, "along c": 2.55}, "birefringence_at_long_wavelengths": 0.104, "birefringence_at_589_nm": 0.297, "abbe_number": null, "onset_of_direct_absorption_at_1_per_μm_eV": 1.8, "onset_above_band_gap_eV": 0.27, "onset_of_direct_absorption_at_10_per_μm_eV": 2.17, "direct_absorption_at_589_nm_per_μm": 9.6, "efficiency_of_an_ideal_solar_cell_0.5_μm_thick_by_direct_absorption_percent": 22.0}, "ground_state": {"method": "r²SCAN+U", "program": "dft", "energy_above_hull_meV_per_atom": 0, "magnetic_order": "antiferromagnetic", "kind_of_order_is_decided_in_this_method": false}, "notes_on_the_results": {"notes": ["Every transition is moved up by 0.77 eV, which makes the least direct gap 1.76 eV, as in HSE06. The band gap in HSE06 is 1.53 eV, and without phonons nothing is absorbed between the two.", "The transition across r²SCAN+U's least direct gap, at a point near k = (0, 0, 0.42), is forbidden or nearly so: its Kane energy 2|p|²/m is under 0.01 eV. No transition at that point up to 3.0 eV higher has a mean Kane energy of 1 eV.", "The polarisations' onsets lie close together: their spread, from where one reaches 1 per μm to where all do, is 0.03 eV.", "Up to 9 eV, the mean ε₂, smoothed, has peaks of 2.2 at 2.2 eV, 0.86 at 4.5 eV and 5.4 at 6.1 eV.", "Light of 589 nm lies above the direct gap, so the index there is the real part of a complex one, which we haven't tested and which can change fast with the wavelength. The mean index doesn't rise from 656 nm to 486, where it is 2.60 and 2.25, so it has no Abbe number.", "Sunlight (AM1.5G) offers 27.9 mA/cm² above the band gap of 1.53 eV, of which a film 500 nm thick on a mirror, with no reflection at its front, absorbs 19.5 by direct transitions. With only the radiative loss of a perfect absorber with that gap, a film's efficiency would be 22.0%.", "The order of its spins splits polarisations that the given structure makes alike, so the spread of the onsets is unsure, and the birefringence may owe something to that order.", "The remaining notes are on the crystal's structure and ground state.", "The magnetic order is undecided, since the lowest states are too close to rank with confidence."]}, "run_times": {"this_property": ["HSE06 single point with band energies (32 atoms, 24 k-points, bands at 4 k-points, spin-polarised): 2.6 min on 16 vCPUs (AMD EPYC).", "r²SCAN+U single point with independent-particle optics, 2 runs (32 atoms, 112 k-points, spin-polarised): 4.1 min (1 k-point for the optics, 128 empty bands) and 66 min (175 empty bands) on 16 vCPUs (AMD EPYC).", "Together these used 19 vCPU-hours."]}}